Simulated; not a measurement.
{"formula": "Rb3Cd4F12", "space_group": "Im-3m", "property": "optical response and colour of a metal", "method": {"name": "r²SCAN", "program": "dft", "known_error": "In our tests on 21 metals, its reflectance near 633 nm missed the measured one by 4 percentage points in the median, but by 19 to 28 in copper, TiN and AuAl₂, and in an earlier test by 38 in VN."}, "notes": ["The spectrum is that of independent particles, without local fields or spin–orbit coupling. The free electrons' damping isn't calculated, but taken as 0.1 eV. The transitions between bands are smeared by 0.1 eV, and their lifetimes, which would smooth peaks and dips, are left out.", "A reflectance is a flat surface's at normal incidence, and the colour is that of its mirror reflection in daylight. They and ε are means over polarisations. The film is free-standing and has that mean ε, and the sunlight is AM1.5G. The sphere is far smaller than the wavelength, and a value for a range is a mean over photon energy.", "The lowest plasmon is taken as the first energy at which ε₁ rises through zero with an ε₂ under 2, or under 5 if that zero is sharp. The strongest peak of energy loss can lie far higher."], "caution": "The crystal's structure or ground state is in some doubt; see the notes after the results.", "structure": {"cell": {"a": 8.726}, "sites": [["Rb", "6b", 0, 0.5, 0.5], ["Cd", "8c", 0.25, 0.25, 0.25], ["F", "24h", 0, 0.2597, 0.2597]], "relaxed_in": "r²SCAN", "starting_structure": "a calculated one from the Alexandria database"}, "values": {"unscreened_plasma_energy_of_free_electrons_eV": 1.84, "lowest_plasmon_eV": 1.31, "interband_onset_eV": null, "width_of_clear_window_above_plasmon_eV": 5.87, "reflectance_percent": {"450 nm": 2, "550 nm": 1, "633 nm": 0, "650 nm": 0}, "permittivity_at_633_nm": {"ε1": 1.0, "ε2": 0.11}, "interband_ε2": {"0.5 eV": 0.88, "0.75 eV": 0.23, "1 eV": 0.09, "1.25 eV": 0.26, "1.5 eV": 0.14, "2 eV": 0.04, "3 eV": 0.0, "5 eV": 0.0}, "colour_CIELAB": {"L*": 6, "a*": -2, "b*": -14, "C*": 14}, "sunlight_absorbed_by_an_opaque_piece_percent": 79, "daylight_through_a_10_nm_film_percent": 99, "absorption_of_a_small_sphere_in_water_um2_per_um3": {"400 to 700 nm": 0.67, "700 to 1350 nm": 5.8}, "mean_interband_ε2_from_800_to_2500_nm": 0.24}, "ground_state": {"method": "r²SCAN", "program": "dft", "energy_above_hull_meV_per_atom": 10, "magnetic_order": "none"}, "notes_on_the_results": {"notes": ["With the transitions between bands, the lowest plasmon lies at 1.31 eV, where the mean ε₁ rises through zero and ε₂, with the free electrons' part, is 0.40.", "Up to 8 eV, the mean ε₂ of the transitions between bands has a local peak of 0.35 at 1.7 eV. It is already over 1 at 0.3 eV, the lowest energy that is looked at, so no onset is given. But it falls under 1 higher up. Counting only energies below 5 eV, it stays there longest from 0.49 eV, and that stretch ends at 7.18 eV. It stays under 1 from the plasmon up to 7.18 eV, which is a clear window of 5.87 eV.", "Between 0.5 and 5 eV, a small sphere of it in water absorbs with its most prominent peak at 0.83 eV, where its cross-section for each volume is 115 μm² per μm³ and ε is −3.4 + 0.75i. The sphere's plasmon needs ε₁ near −3.5 and a small ε₂.", "The remaining notes are on the crystal's structure and ground state.", "By the formula's charges, its anions' p bands have holes, which r²SCAN tends to spread too far. A real crystal would probably trap those, on single anions or between two, and so have a gap."]}, "run_times": {"this_property": ["r²SCAN single point with independent-particle optics (19 atoms, 6×6×6 k-mesh, 194 bands, k·p interpolation between the k-points): 73 s on 4 vCPUs (Intel Xeon)."]}}